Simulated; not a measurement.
{"formula": "YCuO2", "space_group": "R-3m", "property": "point defect", "of": {"defect": "Cl on O's site"}, "method": {"name": "HSE06 supercell at one k-point, with the atoms held where r²SCAN left them after a search in PBEsol, and corrected for its size", "program": "VASP 6.6.1, with our DFT code for the band gap and the permittivities, and pydefect 0.10.1 for the correction", "known_error": "Twenty donors' levels were 0.13 eV from measured ones on average, but the eight deeper than 0.1 eV were 0.3 off and the worst 1.2."}, "notes": ["Charges from +1 to −3 were calculated, in a supercell of 64 atoms whose images lie 9.9 Å apart. There, at one mean-value k-point, away from Γ, VASP relaxed 16 defect structures with PBEsol, and then, with r²SCAN, the best at each charge that the defect held. A relaxation stops, often at its first step in the second functional, once it is predicted to gain under 4 meV more in the first or 8 meV in the second, and that gain is counted. One that runs out of steps may have up to 50 meV left. The size correction (after Kumagai and Oba) uses a static permittivity of 7.7 to 11.7 by axis.", "A charge more negative than −1 would be unusual for this defect, and isn't counted. Its last electrons may be trapped on the host's atoms beside it.", "Only the nearest neighbours are listed, so longer bonds may be left out.", "The remaining notes are on the crystal's structure and ground state.", "r²SCAN binds monovalent Cu in oxides too weakly against divalent Cu and the metal, by about 0.1 eV for each Cu atom in our test against measurement. So it makes Cu₂O unstable against CuO and Cu, though the real one is stable.", "r²SCAN puts Cu's and Ag's filled d levels too high, so such a compound's gap is typically 0.8 to 1.5 eV too narrow, and can close."], "caution": "Some of these results are doubtful; see the notes after them.", "structure": {"cell": {"a": 3.533, "c": 17}, "sites": [["Y", "3a", 0, 0, 0], ["Cu", "3b", 0, 0, 0.5], ["O", "6c", 0, 0, 0.3936]], "relaxed_in": "r²SCAN", "starting_structure": "a calculated one from the Materials Project"}, "values": {"host_band_gap_eV": 3.92, "stable_charges": [1, 0, -1], "further_charges_may_be_stable": true, "transition_levels": [{"charges": "+1/0", "above_valence_band_eV": 2.76, "below_conduction_band_eV": 1.15}, {"charges": "0/-1", "above_valence_band_eV": 2.98, "below_conduction_band_eV": 0.94}]}, "ground_state": {"method": "r²SCAN", "program": "our DFT code", "energy_above_hull_meV_per_atom": 21, "magnetic_order": "none"}, "notes_on_the_results": {"notes": ["VASP then ran HSE06 on five of the defect's structures and on the perfect cell, with the atoms held. Those are the states that were stable in r²SCAN or might become so, and the hybrid hasn't tested any other charge. The valence-band top is the perfect cell's highest level, moved by r²SCAN's step from its k-point to the true top, and the gap of 3.9 eV is HSE06's by our DFT code.", "The study in r²SCAN has these doubts. At a charge of −3, but for the move of the conduction-band bottom to HSE06's, electrons are bound hardly more deeply than in the perfect crystal, if at all, and may lie on the host. So that charge isn't counted. Whether a charge more negative than −1 is stable isn't known, since that turns on an energy that this method can't give. The hybrid ran only on its structures, so a level beside a charge of −3 isn't settled here either.", "As the Fermi level rises through the gap, the defect's charge seems to go from +1 to 0, then −1, then −3. (+1/0) lies 2.76 eV above the valence-band top and 1.15 eV below the conduction-band bottom. (0/−1) lies 2.98 eV above the valence-band top and 0.94 eV below the conduction-band bottom. (−1/−3) isn't settled, and came out 3.54 eV above the valence-band top and 0.37 eV below the conduction-band bottom. It takes more than one electron at once (negative U), and there the charge −2 lies 0.13 eV higher.", "Counting from the valence-band top, the study from r²SCAN's energies, in the same gap, has (+1/0) at 2.67 eV; (0/−1) at 2.83 eV; (−1/−3) at 3.40 eV. Not all of that study's levels are settled.", "At a charge of +1, it has 1 Cu at 2.24 Å and 3 Y at 2.74 to 2.85 Å, where O had 1 Cu at 1.81 Å and 3 Y at 2.28 Å, and lies 0.6 Å off the site, and one Cu atom has moved 1.4 Å off its site. At a charge of 0, with one unpaired electron and 60% of the atoms' spin on three Cu, it has 1 Cu at 2.30 Å and 3 Y at 2.71 to 2.89 Å, where O had 1 Cu at 1.81 Å and 3 Y at 2.28 Å, and lies 0.7 Å off the site, and one Cu atom has moved 1.3 Å off its site. At a charge of −1, it has 1 Cu at 2.28 Å and 3 Y at 2.70 to 2.91 Å, where O had 1 Cu at 1.81 Å and 3 Y at 2.28 Å, and lies 0.7 Å off the site, and one Cu atom has moved 1.2 Å off its site. At a charge of −3, it has 1 Cu at 2.26 Å and 3 Y at 2.70 to 2.94 Å, where O had 1 Cu at 1.81 Å and 3 Y at 2.28 Å, and lies 0.7 Å off the site, and one Cu atom has moved 1.1 Å off its site.", "The charge 0 is stable by only 0.11 eV, which is within this method's error, so it may not be stable at all. HSE06 often makes so wide a gap too narrow, by a few tenths of an eV or, in the widest, by over 2 eV, so levels may lie further from one edge or both than is given, and one just inside the true gap may be missed.", "Another form of this crystal is 1 meV per atom lower, so this one may be unstable to a distortion that this supercell can't hold."]}, "run_times": {"this_property": ["Our DFT code, r²SCAN single point (4 atoms, 196 k-points): 4 s on 4 vCPUs (AMD EPYC).", "Our DFT code, HSE06 single point with band energies, 2 runs (4 atoms, 196 k-points): 15 s (bands at 1 k-point) and 17 s (bands at 3 k-points) on 16 vCPUs (AMD EPYC).", "Our DFT code, r²SCAN single point with band energies (4 atoms, 320 k-points, bands at 4 k-points): 4 s on 4 vCPUs (AMD EPYC).", "Our DFT code, r²SCAN DFPT Γ-point phonons, permittivity and Born charges with their ground state (4 atoms, 256 k-points, further k-points of its own for the field's response): 19 s on 4 vCPUs (AMD EPYC).", "pydefect, finite-size charge corrections, 21 runs: 2 to 6 s each on 4 vCPUs (AMD EPYC), summing to 67 s.", "Its runs, timed or not, include those on the perfect crystal, and the semilocal search for the defect's structures."]}}